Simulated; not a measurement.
{"step": "HCHO* → CH2* + O*", "covered_by": "CO*, 10 in the cell, or 9.9 a nm²", "face": "Rh(111)", "about": "Part of a network of reactions for the thermal atomic layer deposition of Rh on itself. The slab was cut from the crystal at rev-vdW-DF2's lattice (a = 3.811 Å), and is 6.6 Å thick, with its lowest 50% of atoms held. In rev-vdW-DF2's tests of this slab with Cl, CO and an adatom, a finer k-mesh than the energies' moved an energy of adsorption by up to 0.01 eV (0.6%), a wider cell (where the site was the same) by 0.04 eV (2.1%), and more held layers by 0.06 eV (3.0%), where the percentages are of those energies' mean size. The clean slab has no moment in rev-vdW-DF2, but r²SCAN+rVV10 has a magnetic state that is 3 meV an atom lower, which isn't used.", "method": "Plane-wave PAW DFT in our DFT code. rev-vdW-DF2 made the structures and vibrations, from starts that learned potentials proposed, and r²SCAN+rVV10, optB88-vdW and RPBE are single points on those structures. optB88-vdW is close kin to rev-vdW-DF2, so their agreement shows little. RPBE has no dispersion, so it binds large fragments too weakly, to the slab and to each other. A star marks what is adsorbed. Energies are electronic, with no zero-point energy unless they say so. PET-MAD ran with D3 dispersion. The slab is Rh64, with its lowest 32 atoms held, in a cell of 1.01 nm² by 22.5 Å, with a dipole correction. Its k-mesh is 2×2 shifted for structures and 3×3 shifted for energies, which are extrapolated from a Gaussian smearing of 0.2 eV. Each energy had a search for lower electronic states. rev-vdW-DF2's also tested for a magnet, and the other methods have spin only where it found one. In a bond or a structure the slab's atoms are marked (s) and the layer's (l), and z is from the slab's highest atom under the layer alone. Atoms count as bonded within 1.22 times the sum of their covalent radii plus 0.1 Å, and hollows of different stacking aren't told apart. Wavenumbers are with the slab held still, so by the reduced mass the stretch of a bond to one of its atoms is too low, by up to about half where that atom is much the lighter. The layer is held still too, so the stretch of a heavy atom's bond to one of its light atoms can be several times too low. The layer's copies are spectators, and whatever the equation names is added to them. Every structure has that same count, which stay whole on the slab but are arranged anew, and its energy is taken against the layer alone, as its own search arranged it, which needn't be the lowest way. What is added can squeeze the spectators into the rest of a small cell, which can cost more than on a wide face at this coverage. Only a metal atom that is added, bare or in a complex, may bond to spectators, and not if one of its ligands is their like. Any other bond to one counts as another species, and so as another step. Whether such a layer would form, or last at a process's temperature, isn't tested here. Each reactant and product is at its lowest found, in a cell of its own with the whole layer.", "the_layer_alone_in_rev-vdW-DF2": {"copies_by_their_bonds": {"C to 3 Rh": 6, "C to 2 Rh": 2, "C to 1 Rh": 2}}, "search": "The learned potential PET-MAD began 18 scans and 40 guesses with the bonds half made, tried tops in 112 further arrangements of the spectators, and refined the lowest. DFT tried 2 of its lowest paths, and a lower one may exist. Moves between sites, of the spectators too, are taken to be faster than the step.", "known_errors": ["Against 15 barriers of small molecules on Ru, Rh, Ir and NiAl, derived from measurements (three are those of functionals that match molecular beams, one of them RPBE), the mean absolute error was 0.41 eV (46% of the mean size) in rev-vdW-DF2, 0.50 (55%) in r²SCAN+rVV10, 0.35 (39%) in optB88-vdW and 0.16 (18%) in RPBE. On average rev-vdW-DF2 put the 7 from the gas 0.56 eV (77%) too low, the 5 splittings on the surface 0.29 eV (31%) too low and the 3 recombinations 0.28 eV (22%) too high. In rev-vdW-DF2, 29 differences between them of over 0.2 eV (0.87 on average) were 58% off, and 86% had the right sign. So rev-vdW-DF2 missed our pass mark (0.2 eV and 25%, with differences under 50% off and 85% right in sign). RPBE met it. Trends between faces are barely tested. No measured case had a halogen, a precursor or a large ligand, or was on Mo or a silicide.", "That check is of clean faces. Among spectators only two values were checked, water's binding among O on Ru and CO's barrier to burning among O on Rh (with 0.44 of a layer, against the measured 0.5), and the mean absolute error was 0.18 eV (20% of the mean size) in rev-vdW-DF2, 0.33 (37%) in r²SCAN+rVV10, 0.18 (21%) in optB88-vdW and 0.27 (30%) in RPBE. These are too few for a pass.", "A lower arrangement may exist. A fragment that is no step's reactant has seldom had such a start.", "Of 161 random states and tops on covered faces, a search twice as long from another seed found one lower by over 0.1 eV for 29 (18%), by 1.12 eV at most, and only a higher one for 25. It found one for 1 of the 2 that had none.", "In 14 random cases with no spin in the narrower cells, VASP's r²SCAN+rVV10 gave the saddles' heights over their two ends within 0.008 eV of this program's on average (1.0% of their mean size), and 0.04 eV at worst."], "outcome": "The top is a saddle that was converged on DFT's forces, with a negative curvature along its mode. DFT relaxations from its two sides gave the structures before and after it. Those could stop at 0.05 eV/Å, so either may be a shelf and no true minimum.", "top_above_the_reactants_eV": {"covered": {"rev-vdW-DF2": 1.5, "r²SCAN+rVV10": 1.5, "optB88-vdW": 1.55, "RPBE": 1.78, "range": "0.28 eV, 18% of their mean size (0.05 eV without RPBE)"}, "clean": {"rev-vdW-DF2": 1.1, "r²SCAN+rVV10": 1.14, "optB88-vdW": 1.08, "RPBE": 1.13}}, "top_above_the_free_molecule_eV": {"covered": {"rev-vdW-DF2": 0.72, "r²SCAN+rVV10": 0.46, "optB88-vdW": 0.69, "RPBE": 2.03, "range": "1.57 eV, 161% of their mean size (0.26 eV without RPBE)", "signs": "agree"}, "clean": {"rev-vdW-DF2": -0.03, "r²SCAN+rVV10": -0.25, "optB88-vdW": -0.03, "RPBE": 0.78}}, "top_above_the_products_eV": {"covered": {"rev-vdW-DF2": 1.13, "r²SCAN+rVV10": 1.28, "optB88-vdW": 1.17, "RPBE": 1.23, "range": "0.15 eV, 12% of their mean size (0.15 eV without RPBE)"}, "clean": {"rev-vdW-DF2": 1.43, "r²SCAN+rVV10": 1.58, "optB88-vdW": 1.32, "RPBE": 1.35}}, "reaction_energy_eV": {"covered": {"rev-vdW-DF2": 0.37, "r²SCAN+rVV10": 0.22, "optB88-vdW": 0.38, "RPBE": 0.55, "range": "0.33 eV, 87% of their mean size (0.16 eV without RPBE)", "signs": "agree"}, "clean": {"rev-vdW-DF2": -0.33, "r²SCAN+rVV10": -0.43, "optB88-vdW": -0.24, "RPBE": -0.23}}, "rise_of_the_top_from_the_clean_face_eV": {"rev-vdW-DF2": 0.75, "r²SCAN+rVV10": 0.71, "optB88-vdW": 0.72, "RPBE": 1.25, "range": "0.54 eV, 63% of their mean size (0.04 eV without RPBE)", "signs": "agree"}, "rates": {"about": "By transition-state theory, at kT/h over the highest in free energy of the top and the two sides, with no tunnelling, diffusion or count of equivalent paths. Where two fragments meet, a constant is per site, and is to be multiplied by both coverages. The adsorbate's atoms vibrate harmonically on a rigid slab, with imaginary modes and those under 50 cm⁻¹ raised to that, which understates the entropy of what is loosely bound. They leave out the layer's own vibrations and the entropy of its arrangements.", "°C": [200, 300, 400], "forward": {"rev-vdW-DF2_zero_point_change_to_the_top_eV": -0.06, "rev-vdW-DF2_prefactor_over_the_top_at_300_°C_per_s": "1.1e+12", "log10_rate_constant_per_s": {"rev-vdW-DF2": [-3.3, -0.6, 1.3], "r²SCAN+rVV10": [-3.3, -0.6, 1.3], "optB88-vdW": [-3.8, -1.0, 0.9], "RPBE": [-6.2, -3.0, -0.8], "range": [2.9, 2.4, 2.1], "range_without_RPBE": [0.5, 0.4, 0.4]}}, "backward": {"rev-vdW-DF2_zero_point_change_to_the_top_eV": 0.0, "rev-vdW-DF2_prefactor_over_the_top_at_300_°C_per_s": "6.1e+12", "log10_rate_constant_per_s": {"rev-vdW-DF2": [0.8, 2.9, 4.4], "r²SCAN+rVV10": [-0.8, 1.6, 3.3], "optB88-vdW": [0.4, 2.6, 4.1], "RPBE": [-0.3, 2.0, 3.6], "range": [1.6, 1.3, 1.1], "range_without_RPBE": [1.6, 1.3, 1.1]}}, "from_the_gas": {"about": "Of an ideal gas that is trapped at every collision, and then either leaves or takes this step, on 15 sites a nm². It assumes a free way to where the path begins, which may be a ready hole in the layer, so the real chance may be orders of magnitude lower.", "collisions_per_site_and_s_at_10_Pa": [15000.0, 13000.0, 12000.0], "log10_chance_per_collision_if_the_way_in_is_free": {"rev-vdW-DF2": [-12.5, -11.1, -10.0], "r²SCAN+rVV10": [-9.7, -8.7, -8.0], "optB88-vdW": [-12.2, -10.8, -9.8], "RPBE": [-26.5, -22.6, -19.8], "range": [16.8, 13.9, 11.8], "range_without_RPBE": [2.8, 2.4, 2.0]}}}, "in_rev-vdW-DF2": {"apart": {"HCHO*": "O to 1 Rh", "CH2*": "C to 2 Rh", "O*": "O to 3 Rh"}, "along_the_path": {"before": {"eV_against_the_top_on_the_structures_mesh": -1.25, "parting_C1–O4_Å": 1.38, "bonded": "C to 1 Rh; O to 2 Rh"}, "top": {"eV_against_the_top_on_the_structures_mesh": 0.0, "parting_C1–O4_Å": 2.19, "bonded": "C to 1 Rh; O to 2 Rh"}, "after": {"eV_against_the_top_on_the_structures_mesh": -0.48, "parting_C1–O4_Å": 3.07, "bonded": "C to 1 Rh; O to 3 Rh"}}, "at_the_top": {"bonds_to_the_slab_Å": {"C1–Rh(s)": [1.9], "O4–Rh(s)": [1.99, 2.0]}, "own_bonds_Å": {"C1–H2": 1.09, "C1–H3": 1.09}, "bader_charge_e": -0.53, "bader_charges_e": {"C1": -0.08, "H2": 0.13, "H3": 0.13, "O4": -0.7}, "work_function_eV": {"the_layer_alone": 7.07, "with_it": 6.79}, "wavenumbers_cm-1": "359i 186 319 356 494 496 605 760 948 1366 3025 3132", "to_the_nearest_spectators_Å": ["H3–O(l) 2.13", "H2–O(l) 2.13", "O4–C(l) 3.30"], "structure_Å": "C1 0.00 0.00 1.79; H2 0.92 -0.06 2.38; H3 -0.92 -0.06 2.38; O4 0.00 -2.14 1.32; Rh(s) 0.01 0.52 -0.03; Rh(s) 1.34 -1.80 -0.14; Rh(s) -1.30 -1.80 -0.16; O(l) -2.81 -1.02 2.50; O(l) 2.81 -1.04 2.48; C(l) -2.62 -4.09 1.78"}}, "notes": ["In RPBE the reactant lies above the free molecule at this structure, so barriers and rates from that state mean little there."], "run_times": ["a search for a fragment's layers with the learned potential PET-MAD (104 atoms): 1,546 s on 16 vCPUs (AMD EPYC).", "anneals by molecular dynamics, and relaxations with a learned potential, and not DFT (84 atoms): 80 s on one shared H100.", "relaxations with a learned potential, and not DFT (84 atoms): 2 s on one shared H100.", "rev-vdW-DF2 relaxation of a slab in our DFT code, 4 runs (84 atoms): 51 to 101 s each on 16 vCPUs (AMD EPYC).", "rev-vdW-DF2 single point on a slab in our DFT code, with a search for lower electronic states, 4 runs (84 to 88 atoms): 41 to 288 s each on 16 vCPUs (AMD EPYC, Intel Xeon).", "a search for a fragment's poses with the learned potential PET-MAD (68 atoms): 93 s on 16 vCPUs (AMD EPYC).", "a search for a step's saddles with the learned potential PET-MAD, 2 runs (68 to 88 atoms): 934 to 1,311 s each on 16 vCPUs (AMD EPYC).", "a search for a fragment's poses among spectators with the learned potential PET-MAD (88 atoms): 291 s on 16 vCPUs (AMD EPYC).", "rev-vdW-DF2 search for a saddle and its ends in our DFT code, with the learned potential PET-MAD choosing the steps (88 atoms): 741 s on 16 vCPUs (AMD EPYC).", "r²SCAN+rVV10 single point on a slab in our DFT code, with a search for lower electronic states, 2 runs (84 to 88 atoms): 127 to 191 s each on 16 vCPUs (AMD EPYC).", "optB88-vdW single point on a slab in our DFT code, with a search for lower electronic states, 2 runs (84 to 88 atoms): 64 to 219 s each on 16 vCPUs (AMD EPYC, Intel Xeon).", "RPBE single point on a slab in our DFT code, with a search for lower electronic states, 2 runs (84 to 88 atoms): 39 to 76 s each on 16 vCPUs (Intel Xeon).", "rev-vdW-DF2 force constants of an adsorbate by finite differences in our DFT code (88 atoms): 321 s on 16 vCPUs (AMD EPYC)."]}